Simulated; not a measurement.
{"title": "A matched pair for the selective deposition of Mo: MoCl₅, with BuSH as the inhibitor, on Mo(110) and on fluorinated HfO₂", "precursor": "MoCl₅ [molybdenum pentachloride]", "inhibitor": "BuSH [butanethiol]", "co-reactant": "H₂ [hydrogen]", "series": ["Selective deposition: MoCl₅ [molybdenum pentachloride], after BuSH [butanethiol], on two surfaces. The first is bare Mo(110), and the second is each member in turn"], "method": "Plane-wave PAW DFT, on periodic slabs. Learned potentials quenched any glass and proposed the poses and paths, and r²SCAN+rVV10 refined the lowest, so it gives the structures, bond lengths and charges. The other functionals' energies are single points on those structures, with hybrids only where the slab has a gap. A lower pose or path may exist, and only a few sorts of first reaction were searched. On a layer those were up to three sorts at what is left of the surface, and one attack on the inhibitor.", "known_errors": "Such calculations failed our test of whether they predict a measured selectivity. A kinetic rule, which we fixed beforehand, turned their energies into a call of growth on one surface, on the other, or with no selectivity. It was right for 22 of 50 published cases (44%), where always saying “no selectivity” is right for 25. Of the 25 selective cases it got 6 and had 3 backwards, and it called 9 of the other 25 selective. Where all the functionals agreed it was right for 19 of 38. On 24 further cases it got 11, as does that same guess. This tests the slabs, the energies and that rule together, and says nothing of any one energy's accuracy. The simpler comparisons of rates that are given here weren't tested themselves, and neither they nor the methods' agreement should be read as a forecast of whether or where a film grows. Each surface is one small, ideal patch, which is taken to stay as it is. A rate is that of the most reactive site that was found, however scarce, so a face with few such sites can seem as reactive as one with many. Steps, grain boundaries, dirt, later reactions, the precursor's decomposition in the gas and the growth of nuclei are left out, so a ratio of first steps' rates isn't a film's selectivity. This method's transition states missed our check against measurements: r²SCAN+rVV10 put 18 of 19, mostly of small molecules on silicon and metals, lower against the gas than experiments do, and was off by 0.38 eV on average (76% of their mean size, or 3.7 decades in a rate at 250 °C), and rev-vdW-DF2 by 0.30 eV (59%). A second check judged r²SCAN+rVV10's mean errors by pass marks that we fixed beforehand. Its measurements are mostly of small molecules, and its desorptions mostly of weakly bound ones, near 200 K. The 55 free-energy barriers to desorption from metals were 22% off, mostly too high, which passes, but is no better than guessing one value for all (rev-vdW-DF2 was 30% off, mostly too low, and misses). Without Au and Ag r²SCAN+rVV10's error is 32%, which would miss. The 31 on bare oxides and graphite were 18% off, which passes (rev-vdW-DF2 was 29% off, and misses). The 20 prefactors of desorption were 1.5 decades off, mostly too high, which only just passes, but is no better than guessing one value for all. The 16 free-energy barriers to a first reaction on metals were 26% off, mostly too low, which misses (rev-vdW-DF2 was 26% off, mostly too low, and misses). The 14 free-energy barriers to a layer's decomposition on metals were 51% off, mostly too high, which misses, and is no better than guessing one value for all (rev-vdW-DF2 was 50% off, and misses). The worst was four times too high, in a perfect layer that left its fragments no free site, and 3 more layers gave no value. The 10 chances that a precursor reacts at a collision were 4.2 decades off, too high in 8, which misses, and is no better than guessing one value for all (rev-vdW-DF2 was 4.0 decades off, too high in 8, and misses). About half of those references are our estimates from the dose that saturates a face, whereas the calculation is for its best site. The 12 chances that H₂ or CH₄ reacts at a collision with a metal were 1.6 decades off, too high in 12, which passes (rev-vdW-DF2 was 1.0 decades off, too high in 10, and passes). The 43 full layers' densities were 27% off, which misses. On metals the outcome was right for 42 of 43 molecules that react on heating, and 18 of 27 that leave whole, which misses. Another 5 of its slowest cases hadn't ended. No rate was checked for a precursor of Mo, Ru or Hf, on a native oxide, or for any precursor on a layer. The fluorinated HfO₂ slab isn't in its lowest form. The values here count from the slab as it was prepared, unless they say otherwise.", "definitions": "Energies are electronic ones, in eV, with no zero-point term. A binding energy, a top and a reaction energy count from the surface and the molecule apart, and are negative where they lie lower. A reaction's top is its highest saddle, or what stands in for one, and its products may lie higher still. Its barrier is that top above the whole molecule's bound state, as it's given. No barrier was searched between that state and the gas or a path's start, so the desorption barrier is taken as the binding's size. A reaction's values are those of the site where its path was followed, and its product may lie lower at another. A table of the fastest reaction's rates takes each method's own fastest at each temperature. But on a layer each reaction's way in from the gas was followed too, and gives the top where it's the harder step. A layer's loss counts from the intact layer, with any co-reactant apart. It's that of one of the better-held molecules, so a weaker one may go sooner, and the last ones later. A method that has no value for it is given r²SCAN+rVV10's in the fates. Those and the uptakes are a freshly dosed layer's, before any co-reactant. A star marks what is bound to the surface, and ·H a molecule or ligand that has taken up a hydrogen.", "rates": {"about": "Rates are by transition-state theory, from each named method's energies on r²SCAN+rVV10's structures, with a value for each temperature. The spread is the range of the methods' logarithms. rev-vdW-DF2 and optB88-vdW are close kin, so their agreement shows little. Gases are ideal, with their translation, rigid rotation, symmetry number and spin. Calculated vibrations are r²SCAN+rVV10's harmonic ones, of the whole molecule and of the surface's light atoms that it engages. A small imaginary one counts as real, and any under 50 cm⁻¹ is raised to that. Vibrations from the clean face are r²SCAN+rVV10's harmonic ones for the same sort of state without the inhibitor, so they leave out any entropy that crowding takes. Estimated vibrations come from a rule of ours, which turns a gas's rigid motions into soft vibrations and is fitted to calculated ones, so their prefactors are only typical ones. On 919 calculated states, most of them outside that fit, it misses the free energy's thermal part by 12% on average (about 13-fold in a rate at 280 °C), and by far more with bulky ligands, so it's shifted to match a like calculated state where there is one. Every site is taken to cover 0.2 nm², to match the calculated one, to ignore its neighbours and to trap each molecule that strikes it while it's empty. Desorption follows from that by detailed balance. “At once” marks a constant over kT/h, about 10¹³ s⁻¹, where this theory fails and no spread is given. A reaction's rate is how fast an unreacted site is converted for good, if that were its only reaction. A product can fall back until its by-product leaves, or until a further step uses it up, which is assumed to take a second. Only the time that a site spends unreacted is counted, unless a reaction's note says otherwise, so a rate can exceed that step's. A reaction with no barrier, whose product lies below the bound molecule, is taken straight from the gas, with no wait as that molecule, so its rate is an upper limit. A layer's group that leaves as a molecule counts as lost only once it's in the gas. An H atom that splits off an arriving molecule on a metal is assumed not to return. The rate includes the wait for a molecule, so it can't exceed the collisions, and methods that all reach that limit may still differ on the barrier. Tunnelling, other conformers and a weakly bound molecule's free gliding are left out, so the spread isn't the whole error. These are single steps on an ideal face, and not rates of growth.", "celsius": [250, 400, 550], "pressures_Pa": {"precursor": 10, "inhibitor": 100, "co-reactant": 100}}, "surfaces": {"Mo(110)": {"is": "bare Mo(110)", "work_function_eV": {"r²SCAN+rVV10": 4.74}}, "fluorinated HfO₂": {"is": "amorphous HfO₂ with 6.7 F per nm²", "note": "This is one patch of 1.2 nm² of one glass, whose sites differ from each other and from other patches'.", "slab's_band_edges_from_the_vacuum_eV": {"r²SCAN+rVV10": {"highest_filled": -7.09, "lowest_empty": -2.74}, "HSE06-D3(BJ)": {"highest_filled": -7.78, "lowest_empty": -2.33}}}}, "precursor_on_the_clean_surfaces": {"Mo(110)": {"cell": "1.12 nm², 64 atoms before the gas, 3×3 k-points and 510 eV", "doubts": ["Some of these results are doubtful; see the notes after them."], "whole_molecule": {"held_by": "4 bonds between its Mo and the face's Mo and 8 bonds between its Cl and the face's Mo", "shortest_distances_Å": {"its Mo to the face's Mo": 2.58, "its Cl to the face's Mo": 2.41}, "its_most_stretched_bond": "Mo–Cl, by 16%", "bader_charge_of_the_bound_molecule_e": -1.8, "binding_energy_eV": {"r²SCAN+rVV10": -6.78, "rev-vdW-DF2": -6.31, "optB88-vdW": -6.23, "spread": "0.55 eV (8%)"}, "vibrations": "calculated", "desorption": {"log10_prefactor_per_second_at_400_C": 17.4, "log10_rate_constant_per_second": {"r²SCAN+rVV10": [-46.6, -32.3, -23.3], "rev-vdW-DF2": [-42.0, -28.8, -20.4], "optB88-vdW": [-41.3, -28.2, -19.9], "spread": [5.3, 4.1, 3.4]}}}, "fastest_reaction_by_r²SCAN+rVV10_at_400_C": {"equation": "MoCl₅ → MoCl₄* + Cl*", "doubts": ["Some of these results are doubtful; see the notes after them."], "sort": "scission of its Mo–Cl bond", "bader_charge_of_the_gas's_atoms_at_its_end_e": -2.19, "reaction_energy_eV": {"r²SCAN+rVV10": -7.56, "rev-vdW-DF2": -6.98, "optB88-vdW": -6.85, "spread": "0.71 eV (9%)"}, "vibrations": "calculated", "notes_on_the_results": {"doubts": ["No barrier was found on the path to its product, so its rate is an upper limit."]}}, "notes_on_the_results": {"doubts": ["The search for poses also met a reacted state (MoCl₅ → MoCl₃* + Cl* + Cl*) at about -7.7 eV in r²SCAN+rVV10, below the bound molecule and every product on the surface that is given. No path to it is given, so the molecule may be held more firmly than these values and rates suggest."]}}}, "inhibitor_on_the_clean_surfaces": {"Mo(110)": {"cell": "1.12 nm², 64 atoms before the gas, 3×3 k-points and 510 eV", "whole_molecule": {"held_by": "2 bonds between its S and the face's Mo", "shortest_distances_Å": {"its S to the face's Mo": 2.42}, "bader_charge_of_the_bound_molecule_e": -0.24, "binding_energy_eV": {"r²SCAN+rVV10": -2.05, "rev-vdW-DF2": -1.85, "optB88-vdW": -1.84, "spread": "0.21 eV (10%)"}, "vibrations": "calculated", "desorption": {"log10_prefactor_per_second_at_400_C": 17.8, "log10_rate_constant_per_second": {"r²SCAN+rVV10": [-0.9, 3.3, 5.9], "rev-vdW-DF2": [1.0, 4.8, 7.1], "optB88-vdW": [1.1, 4.9, 7.2], "spread": [2.0, 1.6, 1.3]}}}, "fastest_reaction_by_r²SCAN+rVV10_at_400_C": {"equation": "BuSH → C₄H₉S* + H*", "sort": "a reaction in which its S–H bond parts", "lengths_at_its_top_Å": {"S–H, parting": 1.41}, "bader_charge_of_the_gas's_atoms_at_its_end_e": -1.1, "reaction_energy_eV": {"r²SCAN+rVV10": -3.77, "rev-vdW-DF2": -3.44, "optB88-vdW": -3.4, "spread": "0.37 eV (10%)"}, "vibrations": "calculated and estimated", "log10_prefactor_per_second_at_400_C": 12.4}, "other_reactions": [{"equation": "BuSH → SBu* + H*, by S–H scission", "r²SCAN+rVV10": {"reaction_energy_eV": -3.78}}, {"equation": "BuSH → C₄H₉S* + H*, by C–H scission", "r²SCAN+rVV10": {"reaction_energy_eV": -2.39}}]}, "fluorinated HfO₂": {"cell": "1.19 nm², 97 atoms before the gas, 1×1 k-points and 570 eV", "doubts": ["Some of these results are doubtful; see the notes after them."], "whole_molecule": {"held_by": "1 bond between its S and the face's Hf", "shortest_distances_Å": {"its S to the face's Hf": 2.79}, "bader_charge_of_the_bound_molecule_e": 0.13, "binding_energy_eV": {"r²SCAN+rVV10": -1.41, "rev-vdW-DF2": -1.18, "optB88-vdW": -1.4, "HSE06-D3(BJ)": -1.51, "ωB97M-V": -1.39, "spread": "0.33 eV (23%)"}, "vibrations": "calculated", "desorption": {"log10_prefactor_per_second_at_400_C": 17.8, "log10_rate_constant_per_second": {"r²SCAN+rVV10": [5.7, 8.4, 10.1], "rev-vdW-DF2": [7.9, 10.1, 11.5], "optB88-vdW": [5.8, 8.5, 10.2], "HSE06-D3(BJ)": [4.7, 9.5], "ωB97M-V": [5.9, 8.5, 10.2]}}}, "fastest_reaction_by_r²SCAN+rVV10_at_400_C": {"equation": "F* + BuSH → SBu* + HF", "sort": "condensation of its S–H with the face's F", "lengths_at_its_top_Å": {"H–S, parting": 2.56, "H–F, forming": 0.94, "S–Hf, forming": 2.88}, "desorption_barrier_of_the_by_product_eV": {"r²SCAN+rVV10": 1.19, "rev-vdW-DF2": 1.07, "optB88-vdW": 1.14, "HSE06-D3(BJ)": 1.03, "ωB97M-V": 1.09, "spread": "0.16 eV (13%)"}, "vibrations": "calculated", "log10_prefactor_per_second_at_400_C": 12.8, "notes_on_the_results": {"doubts": ["Bonds other than its own changed too, and the energies include that."]}}, "other_reactions": [{"equation": "BuSH → SBu* + H*, by S–H scission", "r²SCAN+rVV10": {"reaction_energy_eV": -0.6}, "notes_on_the_results": {"doubts": ["At 400 °C its product mostly falls back."]}}], "notes_on_the_results": {"doubts": ["The face has rearranged under the bound molecule, in that 1 of its Hf–F bonds parted. The binding includes that, and no barrier to it was searched for."]}}}, "inhibitor_layers": {"Mo(110)": {"form": "a layer of C₄H₉S from BuSH, held by S–Mo bonds (BuSH → C₄H₉S* + ½ H₂)", "molecules_in_the_cell": 9, "molecules_per_nm2": 5.9, "height_Å": 7.8, "bonds_to_the_face": {"S–Mo": {"for_each_molecule": 3.0, "mean_Å": 2.52}}, "share_of_the_face_hidden_from_above": 1.0, "widest_opening_from_above_Å": 0.0, "widest_opening_with_one_missing_Å": 0.5, "energy_of_adding_the_first_eV": {"r²SCAN+rVV10": -3.02, "rev-vdW-DF2": -2.81, "optB88-vdW": -2.8, "spread": "0.22 eV (7%)"}, "loss_by_heat": {"equation": "C₄H₉S* → C₄H₉* + S*", "doubts": ["Some of these results are doubtful; see the notes after them."], "reaction_energy_eV": {"r²SCAN+rVV10": -0.21, "rev-vdW-DF2": -0.24, "optB88-vdW": -0.14, "spread": "0.10 eV (48%)"}, "vibrations": "calculated and estimated", "notes_on_the_results": {"doubts": ["By r²SCAN+rVV10 at 400 °C its product mostly falls back, so its rate of crossing is an upper limit on its decomposing by this path.", "In C₄H₉S* → C₄H₉* + S* nothing was followed to the gas. Its products were reached by no joined path, and may still lie far above their lowest places. So the molecule may decompose nearly as fast as it crosses that top.", "Its reaction energy is that of a lower form of the product, to which no way was calculated.", "The layer is crowded, in that its weakest molecule gains 0.7 eV less than a lone one in r²SCAN+rVV10. Any one molecule's loss can relieve that, so a fast loss may only thin the layer."]}}, "loss_by_H₂": {"equation": "C₄H₉S* + H₂ → BuSH + H*", "doubts": ["Some of these results are doubtful; see the notes after them."], "reaction_energy_with_the_by_product_in_the_gas_eV": {"r²SCAN+rVV10": 1.88, "rev-vdW-DF2": 1.78, "optB88-vdW": 2.0, "spread": "0.22 eV (12%)"}, "vibrations": "calculated", "log10_rate_per_molecule_per_second": {"r²SCAN+rVV10": [-10.2, -2.1], "rev-vdW-DF2": [-7.8, -3.8, -1.6], "optB88-vdW": [-9.7, -2.9]}, "notes_on_the_results": {"doubts": ["Its saddle is that of one stage of the reaction, and wasn't joined to the reactants and the product, so a higher one may lie on the way.", "The saddle relaxes back to a split H₂, whose energy is known only in r²SCAN+rVV10. The other methods' rates shift that by their median difference in 35 like losses on this face.", "This is of H₂'s binding. No bound state of the whole molecule was found.", "The layer is crowded, in that its weakest molecule gains 0.7 eV less than a lone one in r²SCAN+rVV10. Any one molecule's loss can relieve that, so a fast loss may only thin the layer."]}}}, "fluorinated HfO₂": {"form": "a layer of C₄H₉S from BuSH, held by S–Hf bonds, in place of some of the face's F (BuSH + F* → C₄H₉S* + HF)", "doubts": ["Some of these results are doubtful; see the notes after them."], "molecules_in_the_cell": 5, "molecules_per_nm2": 4.2, "height_Å": 4.4, "bonds_to_the_face": {"S–Hf": {"for_each_molecule": 1.8, "mean_Å": 2.61}}, "share_of_the_face_hidden_from_above": 0.96, "widest_opening_from_above_Å": 1.1, "widest_opening_with_one_missing_Å": 3.6, "energy_of_adding_the_first_eV": {"r²SCAN+rVV10": 0.01, "rev-vdW-DF2": 0.11, "optB88-vdW": -0.01, "HSE06-D3(BJ)": -0.28, "ωB97M-V": 0.0, "spread": "0.39 eV"}, "loss_by_heat": {"equation": "C₄H₉S* → C₄H₈ + S* + H*", "doubts": ["Some of these results are doubtful; see the notes after them."], "reaction_energy_with_the_by_product_in_the_gas_eV": {"r²SCAN+rVV10": 1.72, "rev-vdW-DF2": 1.67, "optB88-vdW": 1.88, "HSE06-D3(BJ)": 1.85, "ωB97M-V": 1.86, "spread": "0.21 eV (12%)"}, "vibrations": "calculated", "notes_on_the_results": {"doubts": ["The layer is crowded, in that its weakest molecule gains 0.7 eV less than a lone one in r²SCAN+rVV10. Any one molecule's loss can relieve that, so a fast loss may only thin the layer."]}}, "notes_on_the_results": {"doubts": ["By r²SCAN+rVV10 this form wouldn't be taken up in 100 s at 100 Pa and then stay for a second, between 100 and 300 °C, so the layer may not form.", "At 200 °C, with the inhibitor at 100 Pa and what it gives off at 0.1 Pa, this layer's free energy is about 2.4 eV a cell above that of the clean face, by r²SCAN+rVV10 and a lone molecule's thermal terms. So it would fill only with more of the inhibitor, or less of that gas.", "Its first molecule's energy is +0.01 eV in r²SCAN+rVV10, where the separate calculation of its reactions on the clean face gave +0.52, at another site or in another pose or cell."]}}}, "precursor_on_a_full_layer": {"Mo(110)": {"note": "These take the layer as given, though r²SCAN+rVV10 doesn't show it to stay at 250 or 400 or 550 °C.", "cell": "1.54 nm², with 214 atoms in the slab and its layer, 2×2 k-points and a cutoff of 510 eV", "doubts": ["Some of these results are doubtful; see the notes after them."], "whole_molecule": {"held_by": "the charge that it has traded with the surface, with no bond or hydrogen bond, going by distances", "shortest_distances_Å": {"its Mo to an inhibitor's H": 2.75}, "height_of_its_Mo_above_the_undisturbed_layer's_highest_heavy_atom_Å": 2.9, "bader_charge_of_the_bound_molecule_e": -0.74, "binding_energy_eV": {"r²SCAN+rVV10": -1.75, "rev-vdW-DF2": -1.33, "optB88-vdW": -1.53, "spread": "0.42 eV (24%)"}, "vibrations": "estimated", "desorption": {"log10_prefactor_per_second_at_400_C": 16.8, "log10_rate_constant_per_second": {"r²SCAN+rVV10": [1.4, 4.8, 7.0], "rev-vdW-DF2": [8.0, 9.6], "optB88-vdW": [3.5, 6.5, 8.4]}}}, "notes_on_the_results": {"doubts": ["The whole precursor binds more strongly once it has entered between the inhibitors, which is listed as a reaction.", "The bound precursor is partly or wholly an ion, with no bond to the face or the layer. Such ions repel, so this binding holds only for about one to a cell, and doesn't show that they would fill the sites. No hybrid checked that transfer of charge, which semilocal functionals tend to overstate."]}}, "fluorinated HfO₂": {"note": "These take the layer as given, though r²SCAN+rVV10 doesn't show it to stay at 250 °C.", "cell": "1.19 nm², with 162 atoms in the slab and its layer, 1×1 k-points and a cutoff of 570 eV", "whole_molecule": {"held_by": "no bond or hydrogen bond, going by distances", "shortest_distances_Å": {"its Cl to an inhibitor's H": 2.75}, "height_of_its_Mo_above_the_undisturbed_layer's_highest_heavy_atom_Å": 0.1, "bader_charge_of_the_bound_molecule_e": -0.22, "binding_energy_eV": {"r²SCAN+rVV10": -0.77, "rev-vdW-DF2": -0.7, "optB88-vdW": -0.96, "HSE06-D3(BJ)": -0.8, "spread": "0.26 eV (34%)"}, "vibrations": "estimated", "desorption": {"log10_prefactor_per_second_at_400_C": 16.5, "log10_rate_constant_per_second": {"r²SCAN+rVV10": [10.5, 11.9, 12.7], "rev-vdW-DF2": [11.2, 12.4, 13.2], "optB88-vdW": [8.7, 10.5, 11.6], "HSE06-D3(BJ)": [10.2, 11.7, 12.5], "spread": [2.5, 1.6]}}}}}, "precursor_on_a_layer_with_one_molecule_missing": {"Mo(110)": {"note": "These take the layer as given, though r²SCAN+rVV10 doesn't show it to stay at 250 or 400 or 550 °C.", "cell": "1.54 nm², with 200 atoms in the slab and its layer, 2×2 k-points and a cutoff of 510 eV", "doubts": ["Some of these results are doubtful; see the notes after them."], "not_searched": ["The products of scission of its Mo–Cl bond didn't keep their bonds as DFT relaxed them."], "whole_molecule": {"held_by": "the charge that it has traded with the surface, with no bond or hydrogen bond, going by distances", "shortest_distances_Å": {"its Cl to an inhibitor's H": 2.59}, "height_of_its_Mo_above_the_undisturbed_layer's_highest_heavy_atom_Å": 1.5, "bader_charge_of_the_bound_molecule_e": -0.89, "binding_energy_eV": {"r²SCAN+rVV10": -2.23, "rev-vdW-DF2": -1.7, "optB88-vdW": -1.92, "spread": "0.53 eV (24%)"}, "vibrations": "estimated", "desorption": {"log10_prefactor_per_second_at_400_C": 16.8, "log10_rate_constant_per_second": {"r²SCAN+rVV10": [-3.3, 1.2, 4.1], "rev-vdW-DF2": [1.8, 5.2, 7.3], "optB88-vdW": [-0.2, 3.6, 6.0], "spread": [5.1, 4.0, 3.2]}}}, "fastest_reaction_by_r²SCAN+rVV10_at_400_C": {"doubts": ["Some of these results are doubtful; see the notes after them."], "sort": "an attack at the S that anchors the inhibitor, with a ligand going to the face's Mo", "vibrations": "estimated", "log10_prefactor_per_second_at_400_C": 12.2, "notes_on_the_results": {"doubts": ["A constrained structure stands in for its transition state, so its rate is rough.", "Its top is a structure with the whole precursor held where its way in between the inhibitors was hardest in the learned potential. That top, and so the barrier, are those of getting in between the inhibitors, and not of the change in bonds.", "The surface without what leaves was built afresh from the undisturbed layer, which gave a lower form than the search's own. No path to that form was searched.", "Other bonds changed too, or an inhibitor was pushed up, and the energies include that."]}}, "notes_on_the_results": {"doubts": ["The whole precursor binds more strongly once it has entered between the inhibitors, which is listed as a reaction.", "The bound precursor is partly or wholly an ion, with no bond to the face or the layer. Such ions repel, so this binding holds only for about one to a cell, and doesn't show that they would fill the sites. No hybrid checked that transfer of charge, which semilocal functionals tend to overstate."]}}, "fluorinated HfO₂": {"note": "These take the layer as given, though r²SCAN+rVV10 doesn't show it to stay at 250 °C.", "cell": "1.19 nm², with 149 atoms in the slab and its layer, 1×1 k-points and a cutoff of 570 eV", "whole_molecule": {"held_by": "bonding of its Mo to the face's F", "shortest_distances_Å": {"its Mo to the face's F": 2.16}, "height_of_its_Mo_above_the_undisturbed_layer's_highest_heavy_atom_Å": -1.7, "bader_charge_of_the_bound_molecule_e": -0.08, "binding_energy_eV": {"r²SCAN+rVV10": -1.09, "rev-vdW-DF2": -0.9, "optB88-vdW": -1.21, "HSE06-D3(BJ)": -1.21, "spread": "0.31 eV (28%)"}, "vibrations": "estimated", "desorption": {"log10_prefactor_per_second_at_400_C": 18.6, "log10_rate_constant_per_second": {"r²SCAN+rVV10": [8.9, 11.1, 12.4], "rev-vdW-DF2": [10.7, 12.5, "at once"], "optB88-vdW": [7.8, 10.3, 11.8], "HSE06-D3(BJ)": [7.8, 10.2, 11.8], "spread": [2.9, 2.3, null]}}}, "other_reactions": [{"equation": "MoCl₅ → MoCl₄* + Cl*", "doubts": ["Some of these results are doubtful; see the notes after them."], "notes_on_the_results": {"doubts": ["At 400 °C its product mostly falls back.", "Other bonds changed too, or an inhibitor was pushed up, and the energies include that."]}}]}}, "comparison": {"about": "These are calculated steps on ideal slabs, and no forecast of whether or where a film grows, even where the methods agree. A rule that we built on such steps called 22 of 50 published cases of selective deposition rightly (44%), where always saying “no selectivity” gets 25. What follows comes from the same states as the rates above. The precursor's uptake is how often an empty site gains it for at least a second. Where the bound molecule stays that long, every collision is assumed to count, less any that a calculated saddle before that state turns back. Otherwise it's the collisions times the chance of its likeliest reaction that leaves its central atom there. It has a range where a product can fall back or carry that atom off, or where the whole molecule, if it ignored its neighbours, would fill most sites but leaves within a second, as the further step that uses that state up takes a second or no time. Where r²SCAN+rVV10 has a by-product leave within that second, its calculated exit is the further step, and gives no range. By our own criterion the inhibitor stays where a lone molecule takes the layer's form within 100 s at 100 Pa, and then can't return to the gas within a second. A form that loses an H to a metal, or an acidic one to a bare metallic nitride's N or a metal's adsorbed O (whose hop to the metal is assumed), stays instead unless it's over 0.2 eV uphill in free energy, with that H adsorbed or gone as H₂ at 0.1 Pa, and always where we lack the H's energy. The layer is then taken to be complete, unless heat removes one of its molecules, or takes one over the top of a scission on a metal (other than a β hydrogen's), within a second, which may only thin it, and the precursor then has no rate. Nor has it where a form that wouldn't last crosses such a top, or loses one of two fragments other than H, sooner than it returns to the gas. Otherwise, where no form stays the surface is taken to be clean, though a few molecules may still break there, and where only another form does, whose layer wasn't calculated, the precursor has no rate. A layer is full by our own cut-off on what a further molecule gains, and a missing molecule's site is as it was before the inhibitor came. Further bonds, cross-links and reactions of a molecule's leftover ligands are left out, and only a few sorts of loss were searched. A form that has given off a by-product is assumed not to return, though on a hydroxylated oxide it might, by taking a neighbouring OH's proton.", "the_inhibitor's_fate": {"Mo(110)": {"r²SCAN+rVV10": ["thins or decomposes", "thins or decomposes", "thins or decomposes"], "rev-vdW-DF2": ["thins or decomposes", "thins or decomposes", "thins or decomposes"], "optB88-vdW": ["thins or decomposes", "thins or decomposes", "thins or decomposes"]}, "fluorinated HfO₂": {"r²SCAN+rVV10": ["has no known fate (its layer's energies and a lone molecule's disagree)", "stays only if its by-product can't return", "stays only if its by-product can't return"], "rev-vdW-DF2": ["doesn't stay by the paths that were found", "reacts too slowly to stay", "reacts too slowly to stay"], "optB88-vdW": ["doesn't stay by the paths that were found", "reacts too slowly to stay", "has no known fate (its layer's energies and a lone molecule's disagree)"], "HSE06-D3(BJ)": ["stays but may not fill its layer", "stays but may not fill its layer", "stays but may not fill its layer"], "ωB97M-V": ["has no known fate (its layer's energies and a lone molecule's disagree)", "stays only if its by-product can't return", "stays only if its by-product can't return"]}}, "log10_of_the_precursor's_uptake_on_Mo(110)_over_that_on_fluorinated HfO₂": {"without the inhibitor": {"r²SCAN+rVV10": [0.0, "0.0 to 1.9", "0.0 to 4.6"], "rev-vdW-DF2": ["0.0 to 2.1", "0.0 to 5.5", "0.0 to 7.6"], "optB88-vdW": [0.1, "0.0 to 3.3", "0.0 to 5.8"], "spread": [2.1, 3.6, 3.0]}}, "at_400_C": {"without the inhibitor": "By r²SCAN+rVV10, on Mo(110) the precursor binds by 6.8 eV and stays, and is assumed to be taken up at every collision, which is an upper limit, as any barrier on its way in is left out. On fluorinated HfO₂ the precursor is taken up by reacting (MoCl₅ → MoCl₄* + Cl*), at about 10^2 s⁻¹, or at about 10^4 s⁻¹ if that product, which can fall back, is used up at once. On fluorinated HfO₂ that reaction may have an easier way than the one that is given, so the rate may be too low. Its calculated uptake is left undecided between the two by all 3 methods. It's over 1 s⁻¹ on both by r²SCAN+rVV10 and optB88-vdW."}}, "run_times": {"about": "Measured hours of all the calculations that this pair draws on, most of which other records share. A card is a GPU.", "programs": ["dft", "dft", "PET-MAD-S 1.6.0", "dft-python", "simple-dftd3 1.7"], "r²SCAN+rVV10": {"core_hours": 2311.72}, "rev-vdW-DF2": {"core_hours": 338.3}, "optB88-vdW": {"core_hours": 300.67}, "HSE06-D3(BJ)": {"core_hours": 252.17, "card_hours": 0.01}, "ωB97M-V": {"core_hours": 426.2}, "searches, and other runs": {"core_hours": 786.66, "card_hours": 0.33}}}